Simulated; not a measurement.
{"formula": "Zn3BeTe4", "space_group": "P-43m", "property": "point defect", "of": {"defect": "Li on Be's site"}, "method": {"name": "DD-RSH-CAM supercell at one k-point, with the atoms held where r²SCAN+rVV10 left them after a search in PBEsol, and corrected for its size", "program": "VASP 6.6.1, with our DFT code for the band gap and the permittivities, and pydefect 0.10.1 for the correction", "known_error": "Four deep acceptors' levels were 0.4 to 1.2 eV deeper than measured."}, "notes": ["Charges from +1 to −1 were calculated, in a supercell of 48 atoms whose images lie 10.3 Å apart. There, at one mean-value k-point, away from Γ, VASP relaxed eight defect structures with PBEsol, and then, with r²SCAN+rVV10, the best at each charge that the defect held. A relaxation stops, often at its first step in the second functional, once it is predicted to gain under 4 meV more in the first or 8 meV in the second, and that gain is counted. One that runs out of steps may have up to 50 meV left. The size correction (after Kumagai and Oba) uses a static permittivity of 9.8.", "Only the nearest neighbours are listed, so longer bonds may be left out.", "A shallow level's depth isn't the hybrid's own, since the model takes its mass and permittivity from the study in r²SCAN.", "The remaining notes are on the crystal's structure and ground state.", "The gap in r²SCAN+rVV10 is typically 20 to 30% too narrow, by our tests.", "With spin–orbit coupling a gap in r²SCAN+rVV10 is usually too narrow, so it needn't be nearer the real one than the gap without."], "caution": "Some of these results are doubtful; see the notes after them.", "structure": {"cell": {"a": 5.972}, "sites": [["Zn", "3c", 0, 0.5, 0.5], ["Be", "1a", 0, 0, 0], ["Te", "4e", 0.2393, 0.2393, 0.2393]], "relaxed_in": "r²SCAN+rVV10", "starting_structure": "a calculated one, made by putting other elements into a structure from the Materials Project or the Crystallography Open Database and relaxing it with the learned potential PET-OMat"}, "values": {"host_band_gap_eV": 3.15, "stable_charges": [0, -1], "transition_levels": [{"charges": "0/-1", "above_valence_band_eV": 0.1, "below_conduction_band_eV": 3.06, "kind": "shallow acceptor"}]}, "ground_state": {"method": "r²SCAN+rVV10", "program": "our DFT code", "energy_above_hull_meV_per_atom": 12, "magnetic_order": "none"}, "notes_on_the_results": {"notes": ["VASP then ran DD-RSH-CAM on two of the defect's structures and on the perfect cell, with the atoms held. Those are the states that were stable in r²SCAN or might become so, and the hybrid hasn't tested any other charge. The valence-band top is the perfect cell's highest level, moved by r²SCAN's step from its k-point to the true top, and the gap of 3.2 eV is DD-RSH-CAM's by our DFT code. These values leave out spin–orbit coupling, which narrows the ground state's gap by 0.28 eV. DD-RSH-CAM's share of exact exchange falls from 100% at short range to 13% at long range, which is the inverse of the crystal's electronic permittivity, and is half way between at 0.4 Å.", "As the Fermi level rises through the gap, the defect's charge goes from 0 to −1. (0/−1) is shallow: no deeper state of its hole was found, and a hydrogen-like model with a calculated band mass of 0.67 free-electron masses binds it by roughly 0.095 eV. No positive state was found to be stable in the gap.", "Counting from the valence-band top, the study from r²SCAN+rVV10's energies, in HSE06's gap of 2.8 eV, has (0/−1) shallow, about 0.095 eV from the valence-band top by a hydrogen-like model.", "At a charge of −1, it has 4 Te at 2.66 Å, where Be had 4 Te at 2.48 Å.", "In DD-RSH-CAM some of the charge is in a band at a charge of 0, so that state is left out.", "These further numbers aren't settled. A state at a charge of 0 isn't counted, since some of the charge is in a band. If it is counted, then by DD-RSH-CAM's own states, at 0 and −1, (0/−1) lies 0.04 eV inside the valence band. The energy of so spread a hole depends on the cell. At its one k-point, the perfect crystal's highest filled level lies 0.52 eV below the valence-band top, and the hole gains up to 0.22 eV by exchange with itself."]}, "run_times": {"this_property": ["Our DFT code, r²SCAN DFPT permittivity and Born charges with their ground state (8 atoms, 5×5×5 k-mesh, further k-points of its own for the field's response): 41 s on 4 vCPUs (Intel Xeon 6975P-C).", "Our DFT code, RPA@r²SCAN dielectric matrix at one q-point with its ground state (8 atoms, 4 k-points, 889 empty bands, 150 eV screening cutoff): 7 s on 16 vCPUs (AMD EPYC).", "Our DFT code, DD-RSH-CAM single point (8 atoms, 54 k-points): 14 s on 16 vCPUs (AMD EPYC).", "Our DFT code, r²SCAN single point, 2 runs (8 atoms): 6 s (54 k-points) and 8 s (256 k-points) on 4 vCPUs (AMD EPYC).", "Our DFT code, r²SCAN single point with band energies, 2 runs (8 atoms, 54 k-points): 5 s (bands at 4 k-points) and 8 s (bands at 19 k-points) on 4 vCPUs (AMD EPYC).", "Our DFT code, HSE06 single point (8 atoms, 54 k-points): 18 s on 16 vCPUs (AMD EPYC).", "Our DFT code, r²SCAN single point with band energies (8 atoms, 5×5×5 k-mesh, bands at 4 k-points): 9 s on 4 vCPUs (AMD EPYC).", "Our DFT code, r²SCAN DFPT Γ-point phonons, permittivity and Born charges with their ground state (8 atoms, 5×5×5 k-mesh, further k-points of its own for the field's response): 93 s on 4 vCPUs (Intel Xeon Platinum 8124M).", "pydefect, finite-size charge corrections, 8 runs: 2 to 3 s each on 4 vCPUs (Intel Xeon), summing to 17 s.", "Its runs, timed or not, include those on the perfect crystal, and the semilocal search for the defect's structures."]}}